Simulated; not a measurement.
{"formula": "K2PbHgI4", "space_group": "C2/m", "property": "refractive index and optical absorption", "method": {"name": "r²SCAN with spin–orbit coupling, by independent particles, with the shift that would give HSE06's gap without the coupling, and without excitons, local fields or phonons", "program": "dft", "known_error": "In our tests it missed 15 measured gaps of compounds of Tl, Pb or Bi by 0.4 eV on average, mostly too low, and eight refractive indices were 4% too high."}, "notes": ["Each transition is smeared by 0.1 eV, which limits how well an onset is placed.", "If this is a halide perovskite, its gap with the coupling is far too narrow: in our tests by 0.5 eV with germanium, and in static cubic cells by 1.1 to 2.1 with tin and 1.5 with lead.", "The remaining notes are on the crystal's structure and ground state.", "Without spin–orbit coupling, the gap in r²SCAN+rVV10 of a halide of Tl or Pb is typically about 10% too narrow.", "With spin–orbit coupling a gap in r²SCAN+rVV10 is usually too narrow, so it needn't be nearer the real one than the gap without."], "structure": {"cell": {"a": 14.682, "b": 4.784, "c": 9.734, "beta": 109.24}, "sites": [["K", "4i", 0.1968, 0, 0.7063], ["Pb", "2a", 0, 0, 0], ["Hg", "2d", 0, 0.5, 0.5], ["I", "4i", 0.1415, 0, 0.3281], ["I", "4i", 0.3735, 0, 0.0749]], "relaxed_in": "r²SCAN+rVV10", "starting_structure": "a calculated one from the Alexandria database"}, "values": {"refractive_index_at_long_wavelengths": 2.2, "electronic_permittivity": 4.85, "refractive_index_at_589_nm": 2.4, "refractive_index_at_589_nm_by_polarisation": {"at 15° from a": 2.34, "along b": 2.41, "at 34° from c": 2.46}, "birefringence_at_long_wavelengths": 0.064, "birefringence_at_589_nm": 0.115, "abbe_number": null, "onset_of_direct_absorption_at_1_per_μm_eV": 2.48, "onset_above_band_gap_eV": 0.07, "onset_of_direct_absorption_at_10_per_μm_eV": 2.96, "direct_absorption_at_589_nm_per_μm": 0, "efficiency_of_an_ideal_solar_cell_0.5_μm_thick_by_direct_absorption_percent": 12.7}, "ground_state": {"method": "r²SCAN+rVV10", "program": "dft", "energy_above_hull_meV_per_atom": 64, "magnetic_order": "none"}, "notes_on_the_results": {"notes": ["Every transition is moved up by 0.30 eV, which without the coupling would make the least direct gap 3.11 eV, as in HSE06. The coupling narrows r²SCAN's least direct gap by 0.70 eV, to 2.12 eV, which the shift makes 2.41 eV. It narrows r²SCAN's band gap by 0.65 eV, and the same change turns the 3.06 eV in HSE06 into 2.41 eV.", "Some polarisation reaches 1 per μm at 2.44 eV, and at 2.55 eV all of them do, a spread of 0.11 eV. The first polarisation lies perpendicular to the ab plane and the last at 3° from a, 89° apart.", "Up to 9 eV, the mean ε₂, smoothed by 0.1 eV, has peaks of 5.3 at 4.2 eV, 6.6 at 5.2 eV and 5.8 at 5.9 eV.", "The mean index rises by 0.2584 from 656 to 486 nm, for an Abbe number of 5.4, which doesn't count, since the crystal absorbs at or near those wavelengths.", "Sunlight (AM1.5G) offers 7.4 mA/cm² above the band gap of 2.41 eV, of which a film 500 nm thick on a mirror, with no reflection at its front, absorbs 6.5. With only the radiative loss of a perfect absorber with that gap, a film's efficiency would be 12.7%.", "Without the coupling, by the same functional and shift, absorption would reach 1 per μm at 3.23 eV, which is 0.17 eV above its band gap of 3.06 eV; the spread between polarisations would be 0.31 eV; the index at 589 nm would be 2.28; the Abbe number would be 11.7; a film's efficiency would be 2.5%."]}, "run_times": {"this_property": ["r²SCAN single point, 2 runs (8 atoms): 10 s (36 k-points) and 22 s (120 k-points) on 4 vCPUs (Intel Xeon).", "r²SCAN single point with band energies (8 atoms, 36 k-points, bands at 85 k-points): 10 s on 16 vCPUs (Intel Xeon).", "r²SCAN single point with band energies (8 atoms, 36 k-points, bands at 33 k-points): 17 s on 4 vCPUs (Intel Xeon).", "HSE06 single point with band energies (8 atoms, 36 k-points, bands at 7 k-points): 29 s on 16 vCPUs (Intel Xeon).", "r²SCAN+SOC single point with band energies (8 atoms, 36 k-points, with a search for the band edges over many further k-points): 7 s on 16 vCPUs (AMD EPYC).", "r²SCAN+SOC single point with independent-particle optics (8 atoms, 36 k-points, 972-point k-mesh for the optics, 230 bands): 6.8 min on 16 vCPUs (Intel Xeon).", "r²SCAN single point with independent-particle optics (8 atoms, 36 k-points, 972-point k-mesh for the optics, 115 bands): 23 s on 16 vCPUs (AMD EPYC).", "r²SCAN single point with independent-particle optics (8 atoms, 60 k-points, 115 bands, k·p interpolation between the k-points): 2.4 min on 4 vCPUs (Intel Xeon).", "Together these used 2.3 vCPU-hours."]}}